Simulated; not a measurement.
{"formula": "Ba3ThSe5S2", "space_group": "Imm2", "property": "point defect", "of": {"defect": "P on S's site"}, "method": {"name": "HSE06 supercell at one k-point, with the atoms held where r²SCAN+rVV10 left them after a search in PBEsol, and corrected for its size", "program": "VASP 6.6.1, with our DFT code for the band gap and the permittivities, and pydefect 0.10.1 for the correction"}, "notes": ["Charges from +3 to −1 were calculated, in a supercell of 55 atoms whose images lie 11.7 Å apart. There, at one mean-value k-point, away from Γ, VASP relaxed 20 defect structures with PBEsol, and then, with r²SCAN+rVV10, the best at each charge that the defect held. A relaxation stops, often at its first step in the second functional, once it is predicted to gain under 4 meV more in the first or 8 meV in the second, and that gain is counted. One that runs out of steps may have up to 50 meV left. The size correction (after Kumagai and Oba) uses a static permittivity of 10.3 to 13.3 by axis.", "The remaining notes are on the crystal's structure and ground state.", "The gap in r²SCAN+rVV10 is typically 20 to 30% too narrow, by our tests."], "caution": "Some of these results are doubtful; see the notes after them.", "values": {"host_band_gap_eV": 2.48, "stable_charges": [3, 1, 0, -1], "transition_levels": [{"charges": "+3/+1", "above_valence_band_eV": 0.41, "below_conduction_band_eV": 2.07}, {"charges": "+1/0", "above_valence_band_eV": 0.92, "below_conduction_band_eV": 1.57}, {"charges": "0/-1", "above_valence_band_eV": 1.21, "below_conduction_band_eV": 1.27}]}, "structure": {"cell": {"a": 5.818, "b": 12.45, "c": 9.342}, "sites": [["Ba", "2a", 0, 0, 0], ["Ba", "4d", 0, 0.2625, 0.2986], ["Th", "2b", 0, 0.5, 0.92], ["Se", "2a", 0, 0, 0.3603], ["Se", "4d", 0, 0.2652, 0.9537], ["Se", "4d", 0, 0.4046, 0.6177], ["S", "4c", 0.3196, 0, 0.7088]], "relaxed_in": "r²SCAN+rVV10", "starting_structure": "a calculated one, made by putting other elements into a structure from the Materials Project or the Crystallography Open Database and relaxing it with the learned potential PET-OMat"}, "ground_state": {"method": "r²SCAN+rVV10", "program": "our DFT code", "energy_above_hull_meV_per_atom": 33, "magnetic_order": "none"}, "notes_on_the_results": {"notes": ["VASP then ran HSE06 on five of the defect's structures and on the perfect cell, with the atoms held. Those are the states that were stable in r²SCAN or might become so, and the hybrid hasn't tested any other charge. The valence-band top is the perfect cell's highest level, moved by r²SCAN's step from its k-point to the true top, and the gap of 2.5 eV is HSE06's by our DFT code. These values leave out spin–orbit coupling, which narrows the ground state's gap by 0.05 eV.", "As the Fermi level rises through the gap, the defect's charge goes from +3 to +1, then 0, then −1. (+3/+1) lies 0.41 eV above the valence-band top and 2.07 eV below the conduction-band bottom. It takes more than one electron at once (negative U), and there the charge +2 lies 0.20 eV higher. (+1/0) lies 0.92 eV above the valence-band top and 1.57 eV below the conduction-band bottom. (0/−1) lies 1.21 eV above the valence-band top and 1.27 eV below the conduction-band bottom.", "Counting from the valence-band top, the study from r²SCAN+rVV10's energies, in the same gap, has (+3/+1) at 0.35 eV; (+1/0) at 0.65 eV; (0/−1) at 1.17 eV.", "At a charge of −1, it has 1 S at 2.17 Å, where S had 1 S at 2.10 Å. At a charge of 0, with one unpaired electron and 61% of the atoms' spin on one P, it has 1 S at 2.10 Å, where S had 1 S at 2.10 Å. At a charge of +1, it has 1 S at 2.13 Å and 1 Se at 2.39 Å, where S had 1 S at 2.10 Å, and lies 1.1 Å off the site. At a charge of +3, it has 1 S at 2.10 Å and 2 Se at 2.36 Å, where S had 1 S at 2.10 Å, and lies 2.2 Å off the site, and one S atom has moved 2.0 Å towards the defect's site.", "At a charge of +3 it has moved so far that it is really an interstitial beside a vacancy. Only the nearest neighbours are listed, so longer bonds may be left out.", "HSE06 often makes so wide a gap too narrow, by a few tenths of an eV or, in the widest, by over 2 eV, so levels may lie further from one edge or both than is given, and one just inside the true gap may be missed."], "on_the_method": {"known_error": "Only two deep acceptors' levels were checked, which were 0.06 and 0.13 eV deeper than measured."}}, "run_times": {"this_property": ["Our DFT code, r²SCAN single point, 2 runs (11 atoms): 14 s (32 k-points) and 29 s (135 k-points) on 4 vCPUs (Intel Xeon).", "Our DFT code, r²SCAN single point with band energies, 4 runs (11 atoms): from 14 s (32 k-points, bands at 17 k-points) to 38 s (32 k-points, bands at 57 k-points) on 4 vCPUs, summing to 93 s.", "Our DFT code, HSE06 single point with band energies (11 atoms, 32 k-points, bands at 2 k-points): 1.9 min on 16 vCPUs (Intel Xeon).", "Our DFT code, r²SCAN DFPT Γ-point phonons, permittivity and Born charges with their ground state (11 atoms, 45 k-points, further k-points of its own for the field's response): 35 s on 16 vCPUs (AMD EPYC).", "pydefect, finite-size charge corrections, 25 runs: 2 to 4 s each on 4 vCPUs, summing to 53 s.", "Its runs, timed or not, include those on the perfect crystal, and the semilocal search for the defect's structures."]}}